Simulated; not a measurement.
{"material": "amorphous Sb₁₅Se₅₁S₃₄", "family": "infrared chalcogenide glasses", "design": {"base": "Se", "second": "Sb", "second_percent": 15, "third": "S", "third_percent": 34, "fourth": null, "fourth_percent": 0}, "nominal_atomic_percent": {"S": 34.0, "Sb": 15.0, "Se": 51.0}, "method": "One cell of this glass. A learned potential (a NEP) made a melt of about 100 atoms at 1400 K. The DFT code then cooled it on r²SCAN+rVV10's own forces, from 1200 to 300 K at 14 K/ps under 0.3 GPa, at Γ, with large-core PAW datasets, a cutoff of 300 eV, a smearing of 0.15 eV, steps of 7 fs and a loose convergence of the electrons. It then relaxed the atoms and the volume at 0 K, with its usual datasets. One cell's values scatter about the glass's. The load was chosen to bring six trial glasses near their measured densities when a learned potential cooled them. So fast a quench leaves more disorder than a real glass has, and the composition may really crystallise or unmix. The DFT code calculated the cells in r²SCAN+rVV10 at Γ, without spin. A cell counts as relaxed if no force is over 0.15 eV/Å. A learned potential proposes how the ions follow a strain or a field, and directions in which it slides are pinned. That can leave one cell's modulus a fifth too high. The moduli are Voigt's averages, an upper bound. Neighbours are counted within 0.4 Å of the sum of their covalent radii but not across four-membered rings, and their means are over the atoms. The mean bond length averages each kind of bond's median. The formation energy is from the elements' crystals, in the same build and at the same cutoff but on their own k-meshes, with no correction. The electrons' responses are plain r²SCAN's. ε∞ and the Born charges are by perturbation theory, on a shifted 2×2×2 mesh. The spectrum is the DFT code's, of independent electrons on a 2×2×2 mesh, with the empty bands raised by HSE06's shift. Tauc's line is fitted where α is 100,000 to 400,000 per cm. The index is at 1550 nm, from that spectrum alone. The index leaves out the defects' absorption, below the Tauc gap or under 0.25 eV in r²SCAN. From that cut up to the foot of the range of Tauc's fit, or to 0.2 eV above the cut if that is higher, ε₂ is capped by a curve of Tauc's form, (1 − cut/E)², which is scaled to meet the spectrum there, so that ε₂ falls to zero with no step. That shape is a choice. The cut, and the share of ε₂ that the cap keeps, are the whole glass's. A nearly gapless cell's index can be a fifth from the others'.", "check_against_measurements": "None of these values has been checked against measurements.", "atoms_in_the_cell": {"S": 35, "Sb": 16, "Se": 53}, "density_g_per_cm3": 3.83, "youngs_modulus_gpa": null, "mean_coordination": 2.154, "mean_bond_length_angstrom": 2.382, "formation_energy_ev_per_atom": -0.015, "static_dielectric_constant": 8.932, "refractive_index": 2.533, "tauc_gap_ev": null, "bulk_modulus_gpa": null, "shear_modulus_gpa": null, "electronic_dielectric_constant": 6.766, "hse06_gap_between_levels_at_gamma_ev": 1.942, "failures": [], "structure_relaxed_by_dft": {"cubic_cell_side_angstrom": 14.652, "positions_angstrom": {"S": [[4.56, 1.419, 1.978], [1.035, 10.582, 0.029], [13.888, 6.907, 10.148], [0.661, 1.317, 6.893], [12.949, 11.448, 8.426], [10.084, 12.581, 10.165], [1.515, 4.358, 12.454], [11.303, 5.152, 4.867], [6.232, 7.26, 11.957], [12.544, 14.019, 5.699], [11.978, 7.66, 9.828], [8.629, 9.49, 3.393], [13.816, 10.803, 6.7], [7.737, 7.543, 10.588], [8.116, 1.777, 0.731], [10.658, 13.69, 4.935], [2.686, 5.445, 9.376], [1.035, 0.947, 10.336], [2.453, 2.297, 6.655], [8.908, 5.786, 7.467], [8.076, 8.472, 0.023], [14.22, 4.38, 6.615], [10.365, 4.166, 10.487], [6.437, 2.458, 11.058], [4.653, 9.787, 14.041], [5.626, 5.989, 7.973], [10.42, 6.996, 12.588], [4.282, 0.263, 9.062], [11.371, 8.519, 11.593], [10.064, 10.855, 2.809], [11.712, 0.677, 2.039], [11.219, 8.624, 6.247], [4.283, 4.525, 8.512], [10.136, 13.811, 8.514], [10.018, 2.122, 10.227]], "Sb": [[12.634, 13.958, 8.21], [2.625, 3.034, 14.25], [6.654, 0.869, 9.205], [2.317, 3.115, 4.302], [11.01, 9.986, 0.67], [4.867, 6.024, 3.053], [10.57, 13.738, 0.544], [6.167, 3.217, 1.414], [11.07, 4.876, 8.132], [6.681, 9.571, 1.78], [1.399, 8.533, 13.422], [7.552, 5.317, 9.441], [12.59, 3.056, 5.31], [8.489, 1.433, 12.067], [3.393, 1.706, 10.781], [3.2, 11.754, 0.052]], "Se": [[6.841, 12.457, 7.96], [0.981, 13.817, 7.088], [4.083, 8.896, 7.307], [7.775, 9.073, 7.14], [0.266, 12.447, 3.733], [2.77, 9.632, 11.484], [4.57, 4.24, 4.874], [9.536, 4.206, 3.818], [11.381, 0.24, 12.947], [3.733, 11.71, 4.881], [0.604, 5.114, 4.814], [7.653, 11.929, 1.166], [1.643, 14.612, 0.969], [3.128, 7.802, 3.871], [9.955, 9.47, 7.86], [7.782, 0.918, 5.895], [13.723, 3.327, 1.807], [0.492, 8.213, 8.904], [5.958, 14.488, 2.699], [1.086, 14.573, 3.258], [8.616, 6.072, 2.805], [3.043, 10.988, 7.005], [2.693, 7.401, 6.137], [6.96, 10.705, 11.131], [7.546, 12.693, 12.234], [10.186, 0.79, 3.655], [11.753, 12.996, 11.543], [11.706, 6.53, 1.244], [2.073, 10.98, 3.406], [2.339, 4.996, 1.404], [11.034, 2.394, 7.266], [12.529, 12.062, 0.589], [2.955, 5.794, 11.565], [7.096, 6.644, 13.921], [12.008, 5.884, 13.664], [6.981, 6.915, 4.306], [5.081, 3.864, 13.812], [6.254, 12.928, 14.206], [3.075, 12.648, 12.237], [1.18, 13.577, 9.615], [5.424, 11.395, 9.499], [0.841, 10.125, 10.204], [14.011, 2.538, 14.189], [5.942, 14.336, 5.036], [7.169, 11.045, 6.067], [9.064, 3.164, 13.916], [14.642, 5.395, 1.31], [3.83, 0.2, 12.9], [12.946, 8.507, 1.563], [3.592, 7.947, 0.074], [12.146, 10.387, 5.297], [14.282, 0.222, 14.41], [6.768, 2.56, 7.224]]}}, "notes_on_the_results": {"why_null": "Values of tauc_gap_ev that aren't known to be sound are left out. Values of youngs_modulus_gpa, bulk_modulus_gpa and shear_modulus_gpa that aren't known to be sound are left out."}, "run_times": ["melt and quench on a learned NEP in LAMMPS, and an anneal on PET-MAD-S 1.6, of which only 4 hot melts are used here, 6 runs (96 to 104 atoms): 1,198 to 1,340 s each on 4 vCPUs (AMD EPYC).", "r²SCAN+rVV10 dynamics in the DFT code, for one of a quench's four stages, 16 runs (96 to 104 atoms): 258 to 519 s each on one H100.", "r²SCAN+rVV10 relaxation, 4 runs (96 to 104 atoms): 133 to 472 s each on 8 vCPUs (AMD EPYC).", "r²SCAN optical spectrum and HSE06 levels in the DFT code, 4 runs (96 to 104 atoms): 104 to 291 s each on 16 vCPUs (AMD EPYC, Intel Xeon).", "r²SCAN+rVV10 elastic constants in the DFT code, with the ions' moves proposed by the learned potential PET-MAD-S 1.6, 4 runs (96 to 104 atoms): 197 to 325 s each on 16 vCPUs (AMD EPYC).", "r²SCAN response to a field in the DFT code, 4 runs (96 to 104 atoms): 18 to 20 s each on one H100.", "r²SCAN+rVV10 force constants in the DFT code, along moves proposed by the learned potential PET-MAD-S 1.6, 4 runs (96 to 104 atoms): 125 to 213 s each on 16 vCPUs (AMD EPYC, Intel Xeon)."]}